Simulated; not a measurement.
{"formula": "RaNiF4", "space_group": "Cmc2_1", "property": "magnetic ordering temperature, exchange couplings and magnons", "method": {"name": "r²SCAN+U (U = 2.4 eV on Ni) fit to collinear orders' energies, with a classical Monte Carlo", "program": "The DFT code and UppASD 6.0.2", "known_error": "On oxides and fluorides with a U it was mostly too low, and came within a quarter of the measured ordering temperature for 7 of 9 in our first test but only 1 of 11 in a second, where it gave 0.1 to 2 times the measured one, and it was far too high for a ferromagnetic iodide."}, "notes": ["The couplings are from the energies of collinear orders, with the relaxed crystal held. 16 runs were made, in cells of up to 24 atoms. The k-meshes have 24 to 48 points.", "The Curie–Weiss temperature is much rougher than an ordering temperature, and can have the wrong sign where couplings compete.", "A coupling's neighbours are the number of such pairs that an atom of its first site has, on average.", "With the same couplings, quantum spins S would have mean-field and Curie–Weiss temperatures (S + 1)/S times as large as these classical ones.", "With a U the couplings and magnons may still be too strong. Classical spins order too low, which can hide that in the temperature.", "The values leave out spin–orbit coupling.", "The remaining notes are on the crystal's structure and ground state.", "Nearly all the compounds of Ra from which the hull is built are copies of like elements' compounds, so a missing competing phase is likelier than usual.", "In our tests on five chlorides and bromides, the gap in r²SCAN with a U was up to 1.5 eV too narrow. We have tested no fluoride, whose gap may be several eV too narrow.", "r²SCAN+U can choose the wrong magnetic order, or give one to a crystal that really has none."], "caution": "Some of these results are doubtful; see the notes after them.", "values": {"neel_temperature_K": 58, "mean_field_temperature_K": 143, "curie_weiss_temperature_K": -149, "model_keeps_the_order": true, "magnon_bandwidth_meV": 37, "fastest_magnon_speed_km_per_s": 16, "mean_spins_with_what_they_induce_μB": {"Ni": 2.0}, "chief_couplings": [{"pair": "Ni–Ni", "distance_Å": 3.96, "neighbours": 2, "spins": "opposed", "J_meV": -10.4}, {"pair": "Ni–Ni", "distance_Å": 4.24, "neighbours": 2, "spins": "opposed", "J_meV": -8.5}, {"pair": "Ni–Ni", "distance_Å": 5.81, "neighbours": 4, "spins": "parallel", "J_meV": -0.14}, {"pair": "Ni–Ni", "distance_Å": 5.81, "neighbours": 4, "spins": "half opposed", "J_meV": 0.01}, {"pair": "Ni–Ni", "distance_Å": 5.88, "neighbours": 2, "spins": "parallel", "J_meV": -0.14}]}, "structure": {"cell": {"a": 4.239, "b": 14.395, "c": 5.881}, "sites": [["Ra", "4a", 0, 0.1381, 0], ["Ni", "4a", 0, 0.4077, 0.012], ["F", "4a", 0, 0.0827, 0.5117], ["F", "4a", 0, 0.3077, 0.2362], ["F", "4a", 0, 0.3179, 0.7648], ["F", "4a", 0, 0.491, 0.2838]], "relaxed_in": "r²SCAN+U (U = 2.4 eV on Ni)", "starting_structure": "a guess, made by putting other elements into another crystal's structure, with its cell estimated from like compounds, by learned potentials and a fit to DFT's volumes"}, "ground_state": {"method": "r²SCAN+U", "program": "dft", "energy_above_hull_meV_per_atom": 4, "magnetic_order": "antiferromagnetic"}, "notes_on_the_results": {"notes": ["They are fitted to E = −Σ J e·e over pairs of unit vectors, so a positive J favours parallel spins. There are 7 couplings, out to 7.5 Å, which take in those of longer bonds. Of the couplings, 2 are too small to tell from none, and taken as none. The fit misses the energies by 0.00 meV per spin, where those energies span 38 meV per spin.", "All of one atom's couplings add up to: Ni +37.0 meV. In such a sum each counts as positive where it favours this order. In the model, parallel spins lie 38 meV per spin above this order, with the structure held.", "In the model this order is stable against every small turn, so no spiral, canting or other order lies lower.", "In one direction its order has next to no stiffness, since its layers or chains are hardly coupled or since couplings cancel, and a lone layer or chain of such spins never quite orders. So the Monte Carlo's figure is only an estimate: the temperature at which the order spreads across the finite sample that was simulated, or across one of its layers. Whether and where the real crystal orders would depend on its anisotropy and on quantum fluctuations, which are left out.", "The magnons are from linear spin-wave theory without anisotropy. The long waves' speed in the slowest direction couldn't be settled.", "The remaining notes are on the crystal's structure and ground state.", "The crystal's relaxation moved far from the starting structure."]}, "run_times": {"this_property": ["r²SCAN+U single point, 14 runs (spin-polarised): from 63 s (12 atoms, 48 k-points) to 3.1 min (24 atoms, 24 k-points) on 4 vCPUs (Intel Xeon), summing to 29 min.", "r²SCAN+U single point, 2 runs (24 atoms, 24 k-points, spin-polarised): 27 to 32 s each on 16 vCPUs.", "UppASD, classical Heisenberg Monte Carlo temperature scan with the model's ground state and spin waves (4 spins and 28 couplings per cell, supercells of some thousands of spins): 45 s on 16 vCPUs (Intel Xeon).", "Together these used 2.4 vCPU-hours."]}}